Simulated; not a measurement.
{"formula": "LiEuBS3", "space_group": "Pnma", "property": "electric field gradients and quadrupole couplings", "method": {"name": "r²SCAN", "program": "dft", "known_error": "In our tests on 74 crystals, none a known magnet or with a U, 83 quadrupole couplings lay typically 10% from the measured ones, but small ones can be far off, and in four salts with nearly degenerate d orbitals Fe's Mössbauer splittings were mostly 1.6 to 3 times too large."}, "notes": ["The gradients are for atoms at rest. Vzz is the tensor's principal value of largest size. A coupling is the size of eQVzz/h, for the isotope's tabulated quadrupole moment Q (Stone, IAEA, INDC(NDS)-0833, 2021). A site's number counts its element's sites in the structure's order.", "Spin–orbit coupling is left out, which can move the gradients at and beside Eu. In our tests it moved some heavy elements' by next to nothing, and Bi's in Bi₂Se₃ by over half.", "We haven't compared a gradient at Eu with measurement, so the known error doesn't cover it.", "The gradients are those of the magnetic state, whose order, uneven filling of the orbitals or slight distortion can give a site a gradient or an asymmetry that the structure's symmetry forbids. Where it makes a site's atoms differ, the largest is given. An NQR line leaves out the hyperfine field of that order, which would split it.", "The remaining notes are on the crystal's structure and ground state.", "r²SCAN can make the volume of a compound of divalent Eu 5% too small.", "r²SCAN puts europium's filled 4f states too high, so the real gap may be much wider than r²SCAN's.", "r²SCAN can choose the wrong magnetic order, or give one to a crystal that really has none."], "caution": "Some of these results are doubtful; see the notes after them.", "values": {"sites": {"Li": {"Vzz_1e21_V_per_m2": 0.155, "asymmetry": 0.88, "isotope": "7Li", "quadrupole_coupling_size_MHz": 0.15, "highest_NQR_line_MHz": 0.084}, "Eu": {"Vzz_1e21_V_per_m2": -3.43, "asymmetry": 0.54, "isotope": "151Eu", "quadrupole_coupling_size_MHz": 74.8, "highest_NQR_line_MHz": 21.4}, "B": {"Vzz_1e21_V_per_m2": 2.03, "asymmetry": 0.04, "Vzz_axis": "at 88° to its shortest bond (to S)", "isotope": "11B", "quadrupole_coupling_size_MHz": 1.99, "highest_NQR_line_MHz": 0.994}, "S1": {"Vzz_1e21_V_per_m2": 9.66, "asymmetry": 0.87, "isotope": "33S", "quadrupole_coupling_size_MHz": 16.2, "highest_NQR_line_MHz": 9.07}, "S2": {"Vzz_1e21_V_per_m2": 8.09, "asymmetry": 0.99, "isotope": "33S", "quadrupole_coupling_size_MHz": 13.6, "highest_NQR_line_MHz": 7.81}}}, "structure": {"cell": {"a": 7.407, "b": 9.043, "c": 6.922}, "sites": [["Li", "4a", 0, 0, 0], ["Eu", "4c", 0.1427, 0.25, 0.4685], ["B", "4c", 0.2168, 0.25, 0.0398], ["S", "4c", 0.0231, 0.25, 0.8745], ["S", "8d", 0.1912, 0.5778, 0.6364]], "relaxed_in": "r²SCAN", "starting_structure": "a guess, made by putting other elements into another crystal's structure, and relaxing or resizing it with learned potentials"}, "ground_state": {"method": "r²SCAN", "program": "dft", "energy_above_hull_meV_per_atom": 13, "magnetic_order": "ferromagnetic"}, "notes_on_the_results": {"notes": ["Among the atoms of B, Vzz lies along 2 different directions.", "By Löwdin's projections, B's p orbital along the axis of Vzz holds 0.68 electrons, and the two across it 0.84 each on average. These counts move charge from anions to cations, so they compare only between sites with like neighbours, and to about 0.03 electron. In our tests an imbalance of under 0.2 electron followed the gradient poorly.", "Where the asymmetry is near 1, Vzz's sign and axis say little.", "The remaining notes are on the crystal's structure and ground state.", "Learned potentials relaxed some other structures of this formula and put them higher, and DFT didn't calculate them, so one may still be lower."]}, "run_times": {"this_property": ["r²SCAN single point with electric field gradients (24 atoms, 96 k-points, spin-polarised): 90 s on 16 vCPUs (Intel Xeon).", "r²SCAN single point (24 atoms, 96 k-points, spin-polarised): 59 s on 16 vCPUs (Intel Xeon).", "Together these used 40 vCPU-minutes."]}}